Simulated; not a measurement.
{"material": "amorphous Al₁O₁.₀₉N₀.₂₇ on monolayer WS₂", "family": "amorphous insulators on monolayer channels", "design": {"channel": "WS2", "host": "Al", "guest": null, "share": 0.4, "nitrogen": 0.2}, "what": "one periodic stack of amorphous Al₁O₁.₀₉N₀.₂₇ and monolayer WS₂, with two interfaces", "formula": "Al59W12H8N17O67S24", "method": "A stack is periodic, with one perfect trigonal prismatic sheet of 12 formula units between the two faces of a film of the insulator. The film was melted and quenched alone by the learned potential PET-MAD, with every mass set to 25 u, and four hydrogens on each face, which extra anions balance (two H₂O in an oxide). Restraints kept it within 21 Å, the anions apart, and each hydrogen on an anion near its face. That potential, with D3's dispersion, laid the sheet on the film and set the stack's height. Then r²SCAN+rVV10 relaxed its atoms for up to about eight steps at Γ, and r²SCAN at one other k-point lined up the sheet and the film's middle by the potentials at their atoms. The insulator's edges are medians over 6 cells of the glass alone, which PET-MAD quenched and r²SCAN relaxed. They are from PBE0 with 1/ε∞ of exact exchange, in one snapshot of PET-MAD's zero-point and 300 K vibrations. The sheet is cut from the 2H crystal, as r²SCAN+rVV10 relaxes that. Its edges are the free sheet's in HSE06, each moved as spin–orbit coupling moves r²SCAN's. The code is our DFT code, but for the crystal, the spin–orbit shifts and the glass's ε∞, which are VASP's.", "check_against_measurements": {"summary": "This method failed its check, against 20 barriers for holes by photoemission on MoS₂ and WS₂ of one or more layers. A change of insulator was 1.31 eV off (root mean square), where 0.5 was allowed and predicting no change gives 1.28. The values were 1.0 eV off, and the worst, one each of TiO₂ and ZnO, 2.5 eV. Three changes of channel on silica were 0.95 eV off, against 0.57. Six conduction edges by internal photoemission were from 0.4 eV too low to 1.4 eV too high. These figures are from before hydrogen was tethered to the anions in the melt. The channel's gap, which the barrier for electrons subtracts, is unchecked, as are the density, the permittivity and the bonds.", "properties": {}}, "caveats": ["The barriers rest on the dipoles of the film's faces, which the potential and the assumed amount of hydrogen set, and the standard errors leave that out. The potential feels no long-range field, and nothing keeps a film unpolarised. So a stack's barriers are for the film's middle, between faces whose own can differ by 2 eV. An insulator that is grown on a sheet may meet it quite differently, and its screening of the sheet's gap isn't included.", "A stack has a gap if r²SCAN gives it over 0.3 eV at its one k-point. The others are averaged in, and the mean is unsound if they are the majority.", "By our own rule, a cell is partly crystallised if its cations' strongest Bragg peak is over half a perfect crystal's. Glassy ones have 0.15 to 0.4 of it, and some lie between.", "The hybrid's gaps of these glasses can miss those of real films by about 2 eV either way. Silica's is 9.9 eV against a measured 8.9 (Afanas'ev and Stesmans, 2000).", "The quick quench leaves defects in some films, such as molecules of water, or silicon with under four anions."], "against_photoemission": "This very pair wasn't compared. In the check's Al₂O₃ on monolayer WS₂, the barrier for holes is 0.32 eV above one group's measured value. Nitrogen moves the valence edge, and this design may miss by another amount.", "this_stack": {"electron_barrier_ev": 1.954, "hole_barrier_ev": 1.88, "r2scan_gap_at_one_k_point_ev": 1.886}, "mean_of_all_stacks": {"electron_barrier_ev": 1.687, "hole_barrier_ev": 2.151, "percent_with_a_gap": 100.0}, "partly_crystallised": false, "strongest_bragg_peak_of_the_cations": 0.242, "closest_pair_across_without_hydrogen": {"atoms": "S–O", "angstrom": 2.94}, "hydrogens_on_no_anion": 0, "oxygens_with_two_or_more_hydrogens": 0, "quench_ps": 14.1, "structure_from_learned_potential": {"lattice_angstrom": [[10.97, 0.0, 0.0], [-5.485, 9.5, 0.0], [0.0, 0.0, 25.517]], "sites_fractional": [["W", 0.174, 0.6795, 0.056], ["S", 0.842, 0.3457, 0.9958], ["S", 0.8398, 0.3463, 0.1171], ["W", 0.3407, 0.0125, 0.0556], ["S", 0.0074, 0.679, 0.9944], ["S", 0.0065, 0.6803, 0.117], ["W", 0.1743, 0.1795, 0.056], ["S", 0.8418, 0.8469, 0.9935], ["S", 0.8402, 0.8458, 0.1162], ["W", 0.3401, 0.5125, 0.056], ["S", 0.0085, 0.1806, 0.9946], ["S", 0.0068, 0.1786, 0.1171], ["W", 0.5068, 0.8456, 0.0551], ["S", 0.1732, 0.5122, 0.9949], ["S", 0.174, 0.5132, 0.1177], ["W", 0.5067, 0.3462, 0.0548], ["S", 0.1752, 0.0142, 0.9944], ["S", 0.1743, 0.0128, 0.117], ["W", 0.6742, 0.6803, 0.0544], ["S", 0.3393, 0.346, 0.9947], ["S", 0.3416, 0.3464, 0.1171], ["W", 0.8409, 0.0123, 0.0551], ["S", 0.5056, 0.6781, 0.9938], ["S", 0.5084, 0.6802, 0.1163], ["W", 0.6737, 0.1787, 0.0557], ["S", 0.3399, 0.8458, 0.9942], ["S", 0.3416, 0.8467, 0.1167], ["W", 0.8407, 0.5134, 0.0557], ["S", 0.5082, 0.179, 0.9944], ["S", 0.5073, 0.1812, 0.1162], ["W", 0.0076, 0.8465, 0.0554], ["S", 0.674, 0.5117, 0.9936], ["S", 0.6727, 0.5143, 0.1149], ["W", 0.0082, 0.3463, 0.0564], ["S", 0.674, 0.0132, 0.994], ["S", 0.674, 0.0113, 0.116], ["Al", 0.6497, 0.3198, 0.4547], ["Al", 0.5124, 0.6848, 0.5678], ["O", 0.5765, 0.8832, 0.8327], ["Al", 0.0424, 0.2264, 0.8411], ["Al", 0.3674, 0.6411, 0.4653], ["Al", 0.9659, 0.6312, 0.6062], ["O", 0.4811, 0.7738, 0.7158], ["Al", 0.4524, 0.1969, 0.5752], ["O", 0.4184, 0.7536, 0.6028], ["O", 0.4996, 0.0233, 0.7706], ["O", 0.4838, 0.4057, 0.7942], ["O", 0.6249, 0.4584, 0.4962], ["O", 0.0018, 0.7512, 0.6618], ["O", 0.8456, 0.8491, 0.4765], ["Al", 0.8008, 0.1395, 0.6624], ["N", 0.3138, 0.5739, 0.3953], ["O", 0.6875, 0.4595, 0.4085], ["O", 0.3421, 0.8854, 0.2426], ["Al", 0.8626, 0.531, 0.2556], ["O", 0.9638, 0.1126, 0.3687], ["N", 0.1376, 0.8998, 0.2989], ["Al", 0.6893, 0.2053, 0.5595], ["N", 0.4969, 0.0525, 0.5591], ["O", 0.8035, 0.8504, 0.3092], ["O", 0.5504, 0.669, 0.4599], ["Al", 0.5777, 0.2698, 0.2452], ["O", 0.6301, 0.3188, 0.3137], ["O", 0.3992, 0.3712, 0.4324], ["N", 0.5555, 0.5584, 0.3493], ["N", 0.0984, 0.6332, 0.566], ["Al", 0.441, 0.9788, 0.4877], ["Al", 0.0512, 0.4474, 0.2754], ["O", 0.7176, 0.3383, 0.7811], ["O", 0.0487, 0.6061, 0.2449], ["O", 0.998, 0.2543, 0.2671], ["O", 0.8389, 0.6607, 0.5682], ["O", 0.8032, 0.8338, 0.6808], ["Al", 0.99, 0.9026, 0.672], ["Al", 0.1351, 0.6962, 0.4995], ["Al", 0.1442, 0.3553, 0.6604], ["O", 0.0676, 0.5924, 0.7375], ["Al", 0.6937, 0.3574, 0.6569], ["O", 0.9793, 0.313, 0.8752], ["Al", 0.9415, 0.61, 0.7091], ["O", 0.775, 0.1625, 0.8138], ["Al", 0.1787, 0.7636, 0.2724], ["Al", 0.5789, 0.525, 0.4392], ["O", 0.6009, 0.4209, 0.6955], ["N", 0.3154, 0.2173, 0.5386], ["Al", 0.1585, 0.623, 0.7939], ["Al", 0.6754, 0.4861, 0.3421], ["N", 0.1751, 0.3058, 0.5979], ["N", 0.2091, 0.2675, 0.8114], ["Al", 0.9393, 0.0071, 0.4298], ["O", 0.3671, 0.9541, 0.659], ["Al", 0.0698, 0.2635, 0.3327], ["O", 0.9804, 0.8692, 0.3916], ["O", 0.9769, 0.2309, 0.6812], ["O", 0.2052, 0.5446, 0.6532], ["Al", 0.7458, 0.1348, 0.4539], ["N", 0.6287, 0.1285, 0.2272], ["Al", 0.6229, 0.7038, 0.2998], ["Al", 0.3303, 0.9908, 0.7848], ["O", 0.6688, 0.8475, 0.543], ["N", 0.3107, 0.5935, 0.7824], ["O", 0.7439, 0.0403, 0.7329], ["O", 0.7023, 0.2217, 0.4054], ["Al", 0.2786, 0.8989, 0.3582], ["Al", 0.3004, 0.0612, 0.6713], ["O", 0.0709, 0.5925, 0.4439], ["Al", 0.241, 0.6096, 0.5868], ["Al", 0.6741, 0.1625, 0.7565], ["Al", 0.3308, 0.3986, 0.5581], ["Al", 0.7681, 0.9972, 0.8004], ["O", 0.4684, 0.1647, 0.4632], ["O", 0.8432, 0.6229, 0.3102], ["O", 0.3986, 0.1911, 0.2379], ["N", 0.3366, 0.5597, 0.5313], ["O", 0.2437, 0.3147, 0.3336], ["Al", 0.6621, 0.5023, 0.5625], ["O", 0.8097, 0.6161, 0.7522], ["Al", 0.8282, 0.026, 0.55], ["O", 0.5917, 0.9705, 0.4661], ["O", 0.8681, 0.4959, 0.6543], ["Al", 0.3638, 0.2576, 0.84], ["N", 0.3264, 0.4267, 0.7017], ["Al", 0.6644, 0.873, 0.7008], ["O", 0.071, 0.8233, 0.5002], ["O", 0.6984, 0.2163, 0.6862], ["Al", 0.6175, 0.1644, 0.346], ["Al", 0.6469, 0.4444, 0.7635], ["Al", 0.3664, 0.4409, 0.3736], ["O", 0.6508, 0.9624, 0.644], ["O", 0.2743, 0.8117, 0.7982], ["N", 0.6476, 0.3362, 0.5875], ["O", 0.4561, 0.2949, 0.8966], ["O", 0.264, 0.0661, 0.831], ["O", 0.0073, 0.9189, 0.7442], ["Al", 0.3286, 0.6021, 0.7063], ["O", 0.6932, 0.4546, 0.2242], ["O", 0.8705, 0.0935, 0.4823], ["N", 0.2182, 0.716, 0.3378], ["Al", 0.677, 0.8502, 0.4688], ["O", 0.513, 0.787, 0.2985], ["O", 0.7117, 0.8202, 0.775], ["Al", 0.3166, 0.0346, 0.2708], ["Al", 0.8421, 0.3355, 0.8423], ["O", 0.3287, 0.7834, 0.4872], ["O", 0.4023, 0.2256, 0.6402], ["O", 0.2695, 0.0703, 0.7376], ["O", 0.2695, 0.93, 0.4236], ["Al", 0.4513, 0.406, 0.6591], ["Al", 0.1473, 0.1355, 0.5832], ["Al", 0.7921, 0.9891, 0.3435], ["O", 0.747, 0.925, 0.4063], ["O", 0.043, 0.414, 0.3461], ["Al", 0.3504, 0.6639, 0.3287], ["O", 0.7368, 0.3656, 0.8857], ["N", 0.5163, 0.5198, 0.5954], ["Al", 0.5215, 0.9611, 0.2766], ["O", 0.9675, 0.9878, 0.5652], ["O", 0.017, 0.5352, 0.8394], ["N", 0.4386, 0.0326, 0.3263], ["Al", 0.9229, 0.8212, 0.5306], ["Al", 0.481, 0.9337, 0.6181], ["O", 0.8636, 0.3749, 0.263], ["O", 0.2508, 0.5346, 0.2737], ["O", 0.1363, 0.0844, 0.4498], ["O", 0.6107, 0.6302, 0.237], ["O", 0.7483, 0.2664, 0.4965], ["Al", 0.1099, 0.9123, 0.4395], ["O", 0.8101, 0.1568, 0.586], ["Al", 0.1296, 0.0704, 0.7847], ["Al", 0.8289, 0.784, 0.7479], ["N", 0.7079, 0.0747, 0.3131], ["O", 0.1392, 0.0311, 0.6401], ["Al", 0.8081, 0.1948, 0.2598], ["Al", 0.3231, 0.2037, 0.4669], ["Al", 0.9516, 0.8201, 0.3253], ["O", 0.9514, 0.0512, 0.8192], ["Al", 0.439, 0.8136, 0.7821], ["Al", 0.1359, 0.5644, 0.3877], ["Al", 0.3319, 0.4317, 0.7747], ["H", 0.6051, 0.1081, 0.1885], ["H", 0.5881, 0.6652, 0.2059], ["H", 0.2801, 0.4656, 0.2673], ["H", 0.6506, 0.5198, 0.2245], ["H", 0.0483, 0.5093, 0.8711], ["H", 0.776, 0.3952, 0.92], ["H", 0.5564, 0.3262, 0.8938], ["H", 0.578, 0.8044, 0.8488]]}, "structure_after_r2scan": {"lattice_angstrom": [[10.97, 0.0, 0.0], [-5.485, 9.5, 0.0], [0.0, 0.0, 25.517]], "sites_fractional": [["W", 0.2482, 0.7487, 0.0529], ["S", 0.916, 0.4153, 0.9917], ["S", 0.915, 0.4155, 0.1148], ["W", 0.4143, 0.0818, 0.0527], ["S", 0.0818, 0.7484, 0.9912], ["S", 0.0816, 0.7494, 0.1143], ["W", 0.2489, 0.2487, 0.053], ["S", 0.9156, 0.9159, 0.9904], ["S", 0.9148, 0.9154, 0.1137], ["W", 0.4145, 0.5818, 0.0531], ["S", 0.0831, 0.2496, 0.9912], ["S", 0.0814, 0.2478, 0.1143], ["W", 0.5817, 0.9161, 0.0522], ["S", 0.2479, 0.5817, 0.9914], ["S", 0.2482, 0.5823, 0.1147], ["W", 0.5812, 0.4156, 0.0526], ["S", 0.2485, 0.0826, 0.991], ["S", 0.2475, 0.0812, 0.1143], ["W", 0.7487, 0.7495, 0.0519], ["S", 0.4146, 0.4161, 0.9915], ["S", 0.4151, 0.4154, 0.1147], ["W", 0.9155, 0.0821, 0.052], ["S", 0.5803, 0.7483, 0.9909], ["S", 0.5826, 0.7498, 0.1138], ["W", 0.7488, 0.2489, 0.053], ["S", 0.4143, 0.9154, 0.9909], ["S", 0.4151, 0.9153, 0.1139], ["W", 0.9154, 0.5821, 0.0528], ["S", 0.5818, 0.2479, 0.9921], ["S", 0.581, 0.2493, 0.1139], ["W", 0.0817, 0.9157, 0.0524], ["S", 0.7485, 0.5815, 0.9908], ["S", 0.7488, 0.5841, 0.1134], ["W", 0.0819, 0.4154, 0.0532], ["S", 0.7486, 0.0832, 0.9906], ["S", 0.7498, 0.0816, 0.1137], ["Al", 0.6285, 0.3, 0.4556], ["Al", 0.4957, 0.6684, 0.5691], ["O", 0.5566, 0.864, 0.8343], ["Al", 0.0267, 0.2106, 0.8412], ["Al", 0.3486, 0.624, 0.4662], ["Al", 0.9496, 0.6153, 0.6074], ["O", 0.4645, 0.757, 0.7174], ["Al", 0.4358, 0.1804, 0.5765], ["O", 0.4027, 0.7389, 0.6035], ["O", 0.4822, 0.0071, 0.7719], ["O", 0.4687, 0.3886, 0.7963], ["O", 0.607, 0.4406, 0.4977], ["O", 0.9856, 0.7336, 0.6637], ["O", 0.8284, 0.8327, 0.4772], ["Al", 0.7844, 0.1234, 0.6637], ["N", 0.2951, 0.5578, 0.3961], ["O", 0.6649, 0.4388, 0.4091], ["O", 0.3224, 0.8659, 0.2415], ["Al", 0.8402, 0.5107, 0.256], ["O", 0.9424, 0.0966, 0.37], ["N", 0.1179, 0.8803, 0.2974], ["Al", 0.6748, 0.1909, 0.5607], ["N", 0.4828, 0.0373, 0.5613], ["O", 0.7844, 0.8336, 0.3092], ["O", 0.5324, 0.6511, 0.4608], ["Al", 0.5591, 0.2518, 0.244], ["O", 0.6091, 0.3011, 0.3129], ["O", 0.3805, 0.3535, 0.4338], ["N", 0.5343, 0.5395, 0.349], ["N", 0.083, 0.6194, 0.567], ["Al", 0.428, 0.9625, 0.491], ["Al", 0.0298, 0.4281, 0.2755], ["O", 0.7052, 0.3238, 0.7818], ["O", 0.0252, 0.5865, 0.2443], ["O", 0.9774, 0.2355, 0.2678], ["O", 0.8223, 0.6446, 0.5692], ["O", 0.7881, 0.8187, 0.6829], ["Al", 0.9738, 0.885, 0.6739], ["Al", 0.1181, 0.6815, 0.5002], ["Al", 0.1277, 0.3396, 0.6613], ["O", 0.0471, 0.5682, 0.739], ["Al", 0.6766, 0.3404, 0.6581], ["O", 0.9657, 0.3004, 0.8739], ["Al", 0.924, 0.5909, 0.7106], ["O", 0.7522, 0.1439, 0.8175], ["Al", 0.1584, 0.7434, 0.271], ["Al", 0.5598, 0.5062, 0.4412], ["O", 0.5837, 0.4033, 0.697], ["N", 0.2977, 0.1994, 0.5399], ["Al", 0.1402, 0.6049, 0.7953], ["Al", 0.6532, 0.4666, 0.3428], ["N", 0.1585, 0.2889, 0.5991], ["N", 0.1937, 0.2497, 0.8126], ["Al", 0.9199, 0.99, 0.4301], ["O", 0.3503, 0.9377, 0.6604], ["Al", 0.0502, 0.2465, 0.3335], ["O", 0.9598, 0.8531, 0.3911], ["O", 0.9604, 0.2149, 0.6826], ["O", 0.1899, 0.5291, 0.6543], ["Al", 0.7289, 0.1186, 0.4543], ["N", 0.6101, 0.1094, 0.2266], ["Al", 0.6043, 0.6862, 0.3005], ["Al", 0.3127, 0.9733, 0.7857], ["O", 0.6526, 0.8305, 0.5442], ["N", 0.2931, 0.5764, 0.7841], ["O", 0.7273, 0.0254, 0.7353], ["O", 0.6791, 0.2008, 0.4059], ["Al", 0.2554, 0.8807, 0.3565], ["Al", 0.2841, 0.0453, 0.6725], ["O", 0.0541, 0.5754, 0.4451], ["Al", 0.2249, 0.5945, 0.5879], ["Al", 0.6571, 0.1456, 0.7583], ["Al", 0.3139, 0.3825, 0.5591], ["Al", 0.7493, 0.9806, 0.8029], ["O", 0.4481, 0.1441, 0.4649], ["O", 0.8209, 0.603, 0.3104], ["O", 0.3804, 0.1707, 0.2353], ["N", 0.3199, 0.5439, 0.5326], ["O", 0.2228, 0.2944, 0.3363], ["Al", 0.6451, 0.4862, 0.5639], ["O", 0.7928, 0.5996, 0.7537], ["Al", 0.8116, 0.0093, 0.5508], ["O", 0.5768, 0.9538, 0.468], ["O", 0.851, 0.4789, 0.6553], ["Al", 0.3474, 0.2375, 0.8408], ["N", 0.3102, 0.4108, 0.7035], ["Al", 0.6484, 0.8573, 0.7033], ["O", 0.0527, 0.8069, 0.5003], ["O", 0.6817, 0.1997, 0.6875], ["Al", 0.5951, 0.1456, 0.346], ["Al", 0.6308, 0.4274, 0.7648], ["Al", 0.3473, 0.4235, 0.3747], ["O", 0.635, 0.9464, 0.6462], ["O", 0.2554, 0.7939, 0.7982], ["N", 0.6305, 0.3198, 0.5887], ["O", 0.441, 0.2671, 0.897], ["O", 0.2444, 0.0457, 0.8323], ["O", 0.9922, 0.9014, 0.7462], ["Al", 0.3114, 0.585, 0.7079], ["O", 0.6744, 0.4364, 0.2217], ["O", 0.8529, 0.077, 0.483], ["N", 0.1972, 0.6968, 0.337], ["Al", 0.6594, 0.8325, 0.4696], ["O", 0.4931, 0.7682, 0.2989], ["O", 0.6945, 0.8044, 0.7762], ["Al", 0.2968, 0.0146, 0.2688], ["Al", 0.8267, 0.3216, 0.843], ["O", 0.3119, 0.7692, 0.4879], ["O", 0.3856, 0.2094, 0.6415], ["O", 0.2544, 0.0561, 0.7388], ["O", 0.2456, 0.9116, 0.4214], ["Al", 0.4341, 0.3898, 0.6604], ["Al", 0.1302, 0.1182, 0.5843], ["Al", 0.7716, 0.9711, 0.3442], ["O", 0.727, 0.9053, 0.4067], ["O", 0.0242, 0.3975, 0.3462], ["Al", 0.3304, 0.6457, 0.3289], ["O", 0.7287, 0.3589, 0.8884], ["N", 0.4994, 0.5037, 0.5968], ["Al", 0.501, 0.9421, 0.2765], ["O", 0.9503, 0.9706, 0.566], ["O", 0.9974, 0.5266, 0.8416], ["N", 0.4174, 0.0143, 0.3249], ["Al", 0.9059, 0.8047, 0.5313], ["Al", 0.4655, 0.9178, 0.62], ["O", 0.8418, 0.3551, 0.2637], ["O", 0.2292, 0.5187, 0.2729], ["O", 0.1158, 0.0665, 0.451], ["O", 0.5942, 0.615, 0.2372], ["O", 0.7298, 0.2492, 0.4971], ["Al", 0.0888, 0.8944, 0.4392], ["O", 0.794, 0.1404, 0.5871], ["Al", 0.1133, 0.0534, 0.7862], ["Al", 0.813, 0.7681, 0.7501], ["N", 0.6861, 0.0557, 0.3134], ["O", 0.122, 0.0136, 0.6416], ["Al", 0.7874, 0.1752, 0.2603], ["Al", 0.303, 0.1844, 0.4679], ["Al", 0.9328, 0.8033, 0.3248], ["O", 0.9337, 0.0351, 0.8203], ["Al", 0.4194, 0.7941, 0.7836], ["Al", 0.1169, 0.5482, 0.388], ["Al", 0.3162, 0.4153, 0.7764], ["H", 0.5831, 0.0855, 0.1884], ["H", 0.5918, 0.6654, 0.2067], ["H", 0.2673, 0.4629, 0.2586], ["H", 0.6321, 0.5012, 0.2228], ["H", 0.0288, 0.512, 0.8755], ["H", 0.7835, 0.4481, 0.9058], ["H", 0.5426, 0.3047, 0.8944], ["H", 0.5573, 0.7851, 0.8508]]}, "definitions": "The barrier for holes is the channel's valence edge less the insulator's, and that for electrons is the insulator's conduction edge less the channel's. By our own rule, the glass's valence edge passes over one filled level for every 20 anions, which in oxides usually puts it 0.2 to 0.7 eV under the highest, and with nitrogen can put it further. Its conduction edge passes over up to as many empty levels that are spread over fewer than ten atoms.", "run_times": ["r²SCAN and HSE06 on the channel in our DFT code, 2 runs (3 to 12 atoms): 22 to 28 s each on 16 vCPUs (AMD EPYC, Intel Xeon).", "melt, quench and vibrations of the glass with PET-MAD, 6 runs (130 atoms): 1,934 to 3,005 s each on 4 vCPUs (AMD EPYC).", "r²SCAN relaxation of the glass in our DFT code, 6 runs (130 atoms): 76 to 394 s each on 16 vCPUs (AMD EPYC, Intel Xeon).", "levels of the glass in our DFT code, once with HSE06 and twice with dielectric-dependent PBE0, 6 runs (130 atoms): 138 to 437 s each on 16 vCPUs (AMD EPYC, Intel Xeon).", "melt and quench of the film with PET-MAD, 16 runs (151 atoms): 1,506 to 2,755 s each on 4 vCPUs (AMD EPYC, Intel Xeon).", "relaxation of the sheet on the film with PET-MAD and D3, 16 runs (187 atoms): 468 to 978 s each on 4 vCPUs (AMD EPYC, Intel Xeon).", "r²SCAN+rVV10 relaxation of the stack in our DFT code, 16 runs (187 atoms): 49 to 110 s each on 16 vCPUs (AMD EPYC, Intel Xeon)."]}